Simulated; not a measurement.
{"formula": "BiFeO3", "space_group": "Pnma", "property": "lattice thermal conductivity", "of": {"temperature_K": 300}, "method": {"name": "harmonic phonons by finite displacements in r²SCAN+U", "program": "Our DFT code for the forces and phonopy 4.13 for the interpolation, with our own scripts for the force constants and sums", "known_error": "In our tests of r²SCAN, 11 of 136 crystals with a measured structure had an imaginary mode, and in 7 crystals whose lowest mode was at 20i to 73i cm⁻¹, VASP's lay within 9 cm⁻¹ of it."}, "notes": ["Wavevectors q are in the reciprocal axes of the conventional cell.", "The vibrations are calculated without spin–orbit coupling, which can shift them with such heavy atoms.", "The remaining notes are on the crystal's structure and ground state.", "A real form can lie above another if it is made at high pressure or temperature. DFT can also misrank two forms, as r²SCAN puts rutile above anatase, and hcp Co above bcc.", "In our tests on oxides, the gap in r²SCAN with a U missed measured ones by 0.5 eV on average, and was about as often too wide as too narrow.", "With spin–orbit coupling a gap in r²SCAN+U is usually too narrow, so it needn't be nearer the real one than the gap without.", "r²SCAN+U can choose the wrong magnetic order, or give one to a crystal that really has none."], "caution": "Some of these results are doubtful; see the notes after them.", "values": {"conductivity_W_per_m_K": null}, "structure": {"cell": {"a": 5.664, "b": 7.81, "c": 5.436}, "sites": [["Bi", "4c", 0.0484, 0.25, 0.4916], ["Fe", "4a", 0, 0, 0], ["O", "4c", 0.4719, 0.25, 0.5961], ["O", "8d", 0.1989, 0.5461, 0.6945]], "relaxed_in": "r²SCAN+U (U = 2.5 eV on Fe)", "starting_structure": "a calculated one from the Materials Project"}, "ground_state": {"method": "r²SCAN+U", "program": "our DFT code", "energy_above_hull_meV_per_atom": 23, "magnetic_order": "antiferromagnetic"}, "notes_on_the_results": {"notes": ["No conductivity was calculated, since the Boltzmann equation needs every phonon to be real.", "There are imaginary modes at 3 of the 8 wavevectors that were calculated. The lowest calculated mode is 40i cm⁻¹ at q = (0, 1/2, 1/2). It has 71% of its kinetic energy on Bi and 28% on O. O moves furthest. So the crystal would distort at 0 K, unless zero-point motion prevents it. Heat can make such a structure stable, which harmonic phonons can't show.", "The remaining notes are on the crystal's structure and ground state.", "Another structure of this formula, a measured one (COD 2102909) in space group R3c, lies 19 meV per atom below the crystal."]}, "run_times": {"this_property": ["Our DFT code, r²SCAN+U single point, 81 runs (spin-polarised): from 20 s (20 atoms, 128 k-points) to 2.8 min (40 atoms, 64 k-points) on 16 vCPUs (AMD EPYC), summing to 2.3 h.", "Our DFT code, PBEsol+U single point (20 atoms, 36 k-points, spin-polarised): 8 s on 4 vCPUs (AMD EPYC).", "Our DFT code, PBEsol+U single point (20 atoms, 180 k-points, spin-polarised): 10 s on 16 vCPUs (AMD EPYC).", "Our DFT code, PBEsol+U relaxation (20 atoms, 36 k-points, spin-polarised, 6 steps): 15 s on 16 vCPUs (AMD EPYC).", "Our DFT code, PBEsol+U single point with band energies, 3 runs (20 atoms, 180 k-points, spin-polarised): from 17 s (bands at 17 k-points) to 23 s (bands at 93 k-points) on 16 vCPUs (AMD EPYC), summing to 58 s.", "Our DFT code, PBEsol+U DFPT permittivity and Born charges with their ground state (20 atoms, 72 k-points, 384-point k-mesh for the field's response in a reduced basis, spin-polarised): 4.8 min on 16 vCPUs (AMD EPYC).", "phonopy, phonon spectrum and thermal properties from given force constants (20 atoms): 8 s on 4 vCPUs (Intel Xeon).", "phonopy, phonon density of states from given force constants (20 atoms): 2 s on 4 vCPUs (Intel Xeon).", "Together these used 38 vCPU-hours."]}}